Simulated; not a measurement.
{"formula": "Pd8Ag2Bi", "space_group": "C2/m", "property": "Bader charges", "method": {"name": "r²SCAN, with Bader's analysis of the density", "program": "our DFT code", "known_error": "In our tests on over 100 crystals, our DFT code's and VASP's mean charges of an element differed by 0.01 e in the median, and by about 0.3 e at most, in perchlorates, where our DFT code's match a calculation with all the electrons."}, "notes": ["A Bader charge is not an oxidation state: in a salt it's usually smaller, and in an alloy it also counts how the atoms share the space.", "Our own script averages the atoms' charges, and gives any maximum of the density on a bond between two like atoms of a non-metal or metalloid to those atoms.", "Electrons between the atoms, as in an electride, count as an atom's unless the density has a maximum there.", "The values leave out spin–orbit coupling."], "values": {"mean_charges_e": {"Pd": -0.12, "Ag": 0.13, "Bi": 0.74}, "mean_basin_volumes_Å3": {"Pd": 16.0, "Ag": 15.5, "Bi": 17.9}}, "structure": {"cell": {"a": 14.377, "b": 4.081, "c": 6.214, "beta": 104.06}, "sites": [["Pd", "4i", 0.0908, 0, 0.4582], ["Pd", "4i", 0.1824, 0, 0.9097], ["Pd", "4i", 0.3607, 0, 0.8166], ["Pd", "4i", 0.4551, 0, 0.2777], ["Ag", "4i", 0.2734, 0, 0.3621], ["Bi", "2a", 0, 0, 0]], "relaxed_in": "r²SCAN", "starting_structure": "a calculated one from the Alexandria database"}, "ground_state": {"method": "r²SCAN", "program": "our DFT code", "energy_above_hull_meV_per_atom": 3, "magnetic_order": "none"}, "run_times": {"this_property": ["Our DFT code, r²SCAN single point with Bader charges (11 atoms, 540 k-points): 23 s on 16 vCPUs (AMD EPYC)."]}}